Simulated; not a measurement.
{"formula": "Sc3ZrTi", "space_group": "Amm2", "property": "a calculation that gave no result", "of": {"calculation": "a calculation of field gradients", "settings": {"element": "Sc", "spin_orbit": false}}, "method": {"name": "a calculation of field gradients, for the crystal as relaxed in r²SCAN", "program": "dft"}, "notes": ["The remaining notes are on the crystal's structure and ground state.", "r²SCAN can give a metal moments that are too large, or that the real one lacks, and can choose the wrong order."], "structure": {"cell": {"a": 3.136, "b": 4.963, "c": 14.738}, "sites": [["Sc", "2a", 0, 0, 0], ["Sc", "2a", 0, 0, 0.207], ["Sc", "2b", 0.5, 0, 0.3934], ["Zr", "2b", 0.5, 0, 0.6224], ["Ti", "2a", 0, 0, 0.8009]], "relaxed_in": "r²SCAN", "starting_structure": "a calculated one from the Alexandria database"}, "ground_state": {"method": "r²SCAN", "program": "dft", "energy_above_hull_meV_per_atom": 78, "magnetic_order": "ferrimagnetic"}, "notes_on_the_results": {"notes": ["The electrons settled in another state when they were calculated again."]}, "run_times": {"this_calculation": ["r²SCAN single point with electric field gradients, 2 runs (5 atoms, 3,456 k-points, spin-polarised): 2.7 to 3.1 min each on 16 vCPUs (Intel Xeon)."]}}